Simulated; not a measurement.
{"formula": "CuAlTeO6", "space_group": "P4_2nm", "property": "effective masses", "method": {"name": "r²SCAN without spin–orbit coupling or phonons, as the bare bands' conductivity masses, averaged over each edge's carriers at 300 K", "program": "The DFT code and BoltzTraP2 26.3.1"}, "notes": ["A carrier's mass is the harmonic mean over directions.", "The distance to the next band is the least at one k-point, among the states within 0.1 eV of the edge.", "The masses are averaged over magnetic domains.", "The moments are held in their order, which a real crystal may have lost at 300 K. Another order, even of nearly the same energy, can halve or double a heavy mass.", "The remaining notes are on the crystal's structure and ground state.", "r²SCAN can choose the wrong magnetic order, or give one to a crystal that really has none."], "caution": "Some of these results are doubtful; see the notes after them.", "values": {"electron_mass_mₑ": 8.0, "electron_masses_by_direction_mₑ": {"in the ab plane": 9.4, "along c": 6.1}, "electron_density_of_states_mass_mₑ": 17, "effective_density_of_conduction_states_at_300_K_per_cm3": 1.7e+21, "distance_to_the_next_conduction_band_of_its_spin_eV": 0.0, "hole_mass_mₑ": 1.6, "hole_masses_by_direction_mₑ": {"in the ab plane": 1.5, "along c": 1.8}, "hole_density_of_states_mass_mₑ": 1.5, "effective_density_of_valence_states_at_300_K_per_cm3": 4.7e+19, "distance_to_the_next_valence_band_of_its_spin_eV": 0.37}, "structure": {"cell": {"a": 4.494, "c": 8.86}, "sites": [["Cu", "2a", 0, 0, 0], ["Al", "2a", 0, 0, 0.33], ["Te", "2a", 0, 0, 0.6658], ["O", "4c", 0.1901, 0.1901, 0.4972], ["O", "4c", 0.1957, 0.1957, 0.1713], ["O", "4c", 0.1988, 0.1988, 0.8285]], "relaxed_in": "r²SCAN", "starting_structure": "a calculated one from the Alexandria database"}, "ground_state": {"method": "r²SCAN", "program": "dft", "energy_above_hull_meV_per_atom": 21, "magnetic_order": "antiferromagnetic"}, "notes_on_the_results": {"notes": ["Two bands of one spin meet at the conduction bottom, to within 5 meV.", "The gap of these bands, 0.93 eV, is well under HSE06's, 2.20, but HSE06 can overstate the gaps of such compounds, so either may be the nearer.", "The magnetic cell is twice as large as the crystal's primitive cell. That folds the bands, so the next band can be the same one, brought from another wavevector.", "The remaining notes are on the crystal's structure and ground state.", "Without a U, the gap in r²SCAN of a compound with moments on an open d shell can be several times too narrow."], "on_the_method": {"known_error": "We have no test on magnets or on bands as narrow as its electrons', whose masses depend strongly on the functional, and whose real carriers often hop as small polarons."}}, "run_times": {"this_property": ["r²SCAN single point with band energies, 7 runs (36 atoms, 108 k-points, spin-polarised): from 34 s (bands at 1 k-point) to 4.5 min (bands at 320 k-points) on 16 vCPUs (AMD EPYC), summing to 17 min.", "BoltzTraP2, band interpolation and Boltzmann transport (36 atoms, 16 bands, 596 irreducible k-points): 32 s on 4 vCPUs (Intel Xeon).", "Together these used 4.6 vCPU-hours."]}}